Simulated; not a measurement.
{"formula": "CaIr2Ge4", "space_group": "Pnma", "property": "Mössbauer parameters", "of": {"nucleus": "193Ir"}, "method": {"name": "r²SCAN", "program": "dft", "known_error": "These runs use's own PAW data, which differ from the ground state's."}, "notes": ["Spin–orbit coupling is left out, which can move the gradients at and beside Ir. In our tests it moved some heavy elements' by next to nothing, and Bi's in Bi₂Se₃ by over half.", "The line was fitted to shifts from −2.26 to +0.26 mm/s, so one outside that range may be further off."], "caution": "Some of these results are doubtful; see the notes after them.", "values": {"sites": {"Ir1": {"isomer_shift_mm_per_s": 0.25, "quadrupole_splitting_mm_per_s": 0.66, "Vzz_1e21_V_per_m2": 3.93, "asymmetry": 0.73, "Vzz_axis": "towards a neighbouring Ge"}, "Ir2": {"isomer_shift_mm_per_s": 0.33, "quadrupole_splitting_mm_per_s": 0.37, "Vzz_1e21_V_per_m2": 2.3, "asymmetry": 0.57, "Vzz_axis": "at 27° to its shortest bond (to Ge)"}}, "mean_isomer_shift_mm_per_s": 0.29}, "structure": {"cell": {"a": 17.246, "b": 4.176, "c": 6.688}, "sites": [["Ca", "4c", 0.1427, 0.25, 0.003], ["Ir", "4c", 0.2118, 0.25, 0.5152], ["Ir", "4c", 0.4661, 0.25, 0.7552], ["Ge", "4c", 0.0667, 0.25, 0.4701], ["Ge", "4c", 0.308, 0.25, 0.2259], ["Ge", "4c", 0.3172, 0.25, 0.8021], ["Ge", "4c", 0.4652, 0.25, 0.3704]], "relaxed_in": "r²SCAN", "starting_structure": "a calculated one from the Alexandria database"}, "ground_state": {"method": "r²SCAN", "program": "dft", "energy_above_hull_meV_per_atom": 17, "magnetic_order": "none"}, "notes_on_the_results": {"notes": ["The parameters are for atoms at rest. Velocities are for the γ ray of 73 keV. The splitting has the sign of eQVzz, for the ground level's tabulated quadrupole moment Q of +751 mb (Stone, IAEA, INDC(NDS)-0833, 2021). A site's number counts its element's sites in the structure's order.", "At Ir1, a coarser mesh of k-points changes the quadrupole splitting by 0.03 mm/s.", "At Ir2, a coarser mesh of k-points changes the quadrupole splitting by 0.04 mm/s.", "By Löwdin's projections in the DFT code, Ir1's d orbitals hold 8.08 electrons, and dxy + dx²−y² − (dxz + dyz)/2 − dz² is −0.02, with z along the axis of Vzz; Ir2's d orbitals hold 8.07 electrons, and dxy + dx²−y² − (dxz + dyz)/2 − dz² is 0.00, with z along the axis of Vzz. These counts move charge from anions to cations, so they compare only between sites with like neighbours, and to about 0.03 electron. A positive imbalance makes Vzz more positive, but uneven p orbitals, which aren't counted, often outweigh it.", "The isomer shift is against Ir metal, from the density at the nucleus by a straight line that is fitted to the measured shifts of 7 sites. So few sites make the known error itself unsure, and five of them are complex ions, which we calculated in salts of our own choice."]}, "run_times": {"this_property": ["r²SCAN single point with electric field gradients (28 atoms, 192 k-points): 4.0 min on 4 vCPUs (Intel Xeon).", "r²SCAN single point with electric field gradients on a coarser k-mesh as a check (28 atoms, 120 k-points): 2.7 min on 4 vCPUs (Intel Xeon).", "r²SCAN single point (28 atoms, 180 k-points): 55 s on 16 vCPUs (AMD EPYC).", "Together these used 41 vCPU-minutes."]}}